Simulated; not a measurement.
{"fragment": "CH3CHCH3", "formula": "C3H7", "face": "NiSi(010)", "about": "Part of a network of reactions for the thermal atomic layer deposition of NiSi on itself. The slab was cut from the crystal at rev-vdW-DF2's lattice (a = 5.156, b = 3.364, c = 5.600 Å), and is 6.7 Å thick, with its lowest 40% of atoms held and Ni and Si outermost. In rev-vdW-DF2 its surface energy is 16% above that of the lowest face that was tried, (111), at chemical potentials midway between those of the film's equilibria with its two neighbouring solids. In rev-vdW-DF2's tests of this slab with Cl, CO and an adatom, a finer k-mesh than the energies' moved an energy of adsorption by up to 0.01 eV (0.9%), a wider cell (where the site was the same) by 0.05 eV (3.9%), and more held layers by 0.03 eV (2.3%), where the percentages are of those energies' mean size. Large adsorbates in the wide cell also shift the top atoms sideways, by up to 0.5 Å, which those tests don't cover. ", "method": "Plane-wave PAW DFT. rev-vdW-DF2 made the structures and vibrations, from starts that learned potentials proposed, and r²SCAN+rVV10, optB88-vdW and RPBE are single points on those structures. optB88-vdW is close kin to rev-vdW-DF2, so their agreement shows little, and RPBE has no dispersion, so it binds large fragments too weakly. A star marks what is adsorbed. Each fragment is alone in its cell on a clean face, where a film that grows is crowded and rough. Energies are electronic, with no zero-point energy unless they say so. The slab is Ni40Si40, with its lowest 32 atoms held, in a cell of 1.16 nm² by 22.5 Å, with a dipole correction. Its k-mesh is 2×2 shifted for structures and 3×3 shifted for energies, which are extrapolated from a Gaussian smearing of 0.2 eV. Each energy had a search for lower electronic states. rev-vdW-DF2's also tested for a magnet, and the other methods have spin only where it found one. Free molecules and solids were relaxed in rev-vdW-DF2 too, in cells and meshes of their own, and each method has one cutoff for them and the slab. Atoms count as bonded within 1.22 times the sum of their covalent radii plus 0.1 Å, and hollows of different stacking aren't told apart. Wavenumbers are with the slab held still, so by the reduced mass the stretch of a bond to one of its atoms is too low, by up to about half where that atom is much the lighter.", "search": "The learned potential PET-MAD relaxed 112 starts, which were made by docking it at random sites. It then tried 64 changes to the lowest. Another learned potential relaxed 144 more starts. DFT relaxed 3 of the proposed structures.", "known_errors": ["Against 9 binding energies of H, O and small molecules on Ru, Rh and Ir, derived from measurements, the mean absolute error was 0.33 eV (29% of the mean size) in rev-vdW-DF2, 0.49 (43%) in r²SCAN+rVV10, 0.33 (29%) in optB88-vdW and 0.29 (25%) in RPBE. In rev-vdW-DF2, all of them were too strong. RPBE's error is mostly that of NH₃ and two alkanes, which it binds too weakly or not at all. In rev-vdW-DF2, 7 differences between them of over 0.2 eV (0.61 on average) were 25% off, and 100% had the right sign. So rev-vdW-DF2 missed our pass mark (0.2 eV and 25%, with differences under 50% off and 85% right in sign). Trends between faces are barely tested. No measured case had a halogen, a precursor or a large ligand, or was on Mo or a compound.", "A random 75 early fragments were searched again, about three times as hard and from another seed. In rev-vdW-DF2 that found a state over 0.1 eV lower (3% of a mean formation energy) in 6 of them, by at most 0.8 eV. The larger ones among them had had about 50 to 65 starts on PET-MAD, where later ones have 112."], "first_starts_that_became_something_else_on_PET-MAD": {"CH3CHCH2* + H*": 2}, "formation_energy_eV": {"reaction": "3 CH4(g) → CH3CHCH3* + 2.5 H2(g)", "rev-vdW-DF2": 0.95, "r²SCAN+rVV10": 0.98, "optB88-vdW": 0.91, "RPBE": 2.0, "range": "1.09 eV, 90% of their mean size (0.07 eV without RPBE)", "signs": "agree"}, "in_rev-vdW-DF2": {"bonded": "C to 1 Si", "bonds_to_the_slab_Å": {"C5–Si(s)": [1.94]}, "own_bonds_Å": {"C1–C5": 1.53, "C5–C7": 1.53}, "bader_charge_e": -0.62, "bader_charges_e": {"C1": 0.01, "C5": -0.6, "C7": 0.02}, "work_function_eV": {"clean": 5.01, "with_it": 4.7}, "largest_move_of_a_slab_atom_Å": 0.15, "poses_and_their_eV_above_it_on_the_structures_mesh": [["C to 1 Si", 0.0], ["C to 1 Si", 0.04], ["C to 1 Si", 0.09]], "structure_Å": "C1 0.00 0.00 2.77; H2 1.10 0.00 2.77; H3 -0.33 -0.07 3.82; H4 -0.33 0.97 2.37; C5 -0.55 -1.18 1.96; H6 -1.66 -1.11 1.92; C7 -0.15 -2.51 2.61; H8 -0.51 -2.54 3.66; H9 -0.58 -3.38 2.09; H10 0.94 -2.63 2.62; Si(s) 0.07 -1.05 0.13"}, "run_times": ["a search for a fragment's poses with the learned potential PET-MAD (90 atoms): 635 s on 16 vCPUs (Intel Xeon).", "relaxations with a learned potential, and not DFT (90 atoms): 24 s on one shared H100.", "rev-vdW-DF2 relaxation of a slab, 4 runs (80 to 90 atoms): 40 to 139 s each on 16 vCPUs (AMD EPYC, Intel Xeon).", "rev-vdW-DF2 single point on a slab, with a search for lower electronic states, 3 runs (80 to 90 atoms): 25 to 288 s each on 16 vCPUs (AMD EPYC, Intel Xeon).", "r²SCAN+rVV10 single point on a slab, with a search for lower electronic states, 2 runs (80 to 90 atoms): 177 to 243 s each on 16 vCPUs (AMD EPYC, Intel Xeon).", "optB88-vdW single point on a slab, with a search for lower electronic states, 2 runs (80 to 90 atoms): 48 to 67 s each on 16 vCPUs (Intel Xeon).", "RPBE single point on a slab, with a search for lower electronic states, 2 runs (80 to 90 atoms): 28 to 30 s each on 16 vCPUs (AMD EPYC).", "rev-vdW-DF2 force constants of an adsorbate by finite differences in the DFT code, 2 runs (90 atoms): 329 to 570 s each on 16 vCPUs (AMD EPYC, Intel Xeon)."]}